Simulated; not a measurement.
{"formula": "Ge3N4", "space_group": "Fd-3m", "property": "relaxed structure and ground state", "method": {"name": "LAK", "program": "VASP 6.6.1", "in_general": "The crystal is relaxed with density functional theory in VASP, a plane-wave PAW code, using LAK, a meta-GGA functional, with spin. DFT starts from a learned potential's guess (PET-MAD or PET-OMat) where that lies near the starting structure, and from the starting structure too where the guess goes far. A few collinear magnetic orders are tried wherever a moment survives, and the relaxation keeps the starting symmetry unless such an order lowers it. All this is at 0 K, for perfectly ordered crystals, without zero-point energy, spin–orbit coupling, a Hubbard U or long-range dispersion forces. VASP gives the energies, forces and stresses, and our own optimiser moves the atoms and the cell, with the stress corrected for the finite cutoff."}, "structure": {"origin_choice": 2, "cell": {"a": 8.288}, "sites": [["Ge", "8a", 0.125, 0.125, 0.125], ["Ge", "16d", 0.5, 0.5, 0.5], ["N", "32e", 0.2584, 0.2584, 0.2584]], "relaxed_in": "LAK", "starting_structure": "a calculated one from the Materials Project", "before_relaxation": {"space_group": "Fd-3m", "origin_choice": 2, "cell": {"a": 8.312}, "sites": [["Ge", "8a", 0.125, 0.125, 0.125], ["Ge", "16d", 0.5, 0.5, 0.5], ["N", "32e", 0.2582, 0.2582, 0.2582]]}}, "values": {"volume_Å3_per_atom": 10.16, "density_g_per_cm3": 6.39, "formation_energy_eV_per_atom": 0.023, "band_gap_eV": 2.76, "least_direct_gap_eV": 2.78, "magnetic_order": "none"}, "notes_on_the_results": {"notes": ["Relaxed Ge₃N₄: space group Fd-3m, 14 atoms in the primitive cell, 10.16 Å³ per atom, 6.39 g/cm³", "Neighbours: Ge1 has 4 N at 1.91 Å [GeN₄ tetrahedron]. Ge2 has 6 N at 2.00 Å [GeN₆ octahedron, angles 86 to 94°]. N has 4 Ge (1 at 1.91 and 3 at 2.00 Å). The shortest Ge–Ge distance is 2.93 Å.", "Formation energy: 0.023 eV per atom, from Ge (space group Fd-3m) and N₂ molecules.", "Magnetism: no moments survive from a start with parallel spins.", "Band gap (LAK): 2.76 eV, indirect, from a point near k = (0.57, 0.57, 0) to Γ. The least direct gap is 2.78 eV, at Γ. Here k is in the reciprocal axes of the conventional cell."]}, "run_times": {"this_calculation": ["VASP, LAK single point, 2 runs (14 atoms): 2.6 min (4×4×4 k-mesh, spin-polarised, light settings) and 2.6 min (5×5×5 k-mesh) on 4 vCPUs (Intel Xeon).", "The learned potential PET-OMat, finite-difference Hessian to precondition DFT's relaxation (14 atoms): 10 s on 4 vCPUs (AMD EPYC).", "VASP, LAK relaxation (14 atoms, 4×4×4 k-mesh, 3 steps): 4.7 min on 4 vCPUs (Intel Xeon).", "VASP, LAK single point with band energies (14 atoms, 4×4×4 k-mesh, bands at 41 k-points): 6.8 min on 4 vCPUs (Intel Xeon).", "Together these used 68 vCPU-minutes."]}}